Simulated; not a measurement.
{"formula": "La6CoRh2Ir", "space_group": "R3", "property": "electric field gradients and quadrupole couplings", "method": {"name": "r²SCAN", "program": "dft", "known_error": "These runs use's own PAW data, which differ from the ground state's."}, "notes": ["The gradients are for atoms at rest. Vzz is the tensor's principal value of largest size. A coupling is the size of eQVzz/h, for the isotope's tabulated quadrupole moment Q (Stone, IAEA, INDC(NDS)-0833, 2021). A site's number counts its element's sites in the structure's order.", "Spin–orbit coupling is left out, which can move the gradients at and beside Ir. In our tests it moved some heavy elements' by next to nothing, and Bi's in Bi₂Se₃ by over half.", "The remaining notes are on the crystal's structure and ground state.", "r²SCAN puts the magnetic metals Cr, Fe and Co too low in energy beside many of their compounds, so one that has been made can seem unstable, most of all where that element is among its competing phases."], "caution": "Some of these results are doubtful; see the notes after them.", "structure": {"cell": {"a": 7.153, "c": 19.581}, "sites": [["La", "9b", -0.0006, 0.3235, 0], ["La", "9b", 0.0015, 0.6632, 0.832], ["Co", "3a", 0, 0, 0.0893], ["Rh", "3a", 0, 0, 0.2475], ["Rh", "3a", 0, 0, 0.7453], ["Ir", "3a", 0, 0, 0.585]], "relaxed_in": "r²SCAN", "starting_structure": "a calculated one from the Alexandria database"}, "values": {"sites": {"La1": {"Vzz_1e21_V_per_m2": 6.28, "asymmetry": 0.64, "isotope": "139La", "quadrupole_coupling_size_MHz": 31.3, "highest_NQR_line_MHz": 6.41}, "La2": {"Vzz_1e21_V_per_m2": -7.03, "asymmetry": 0.99, "isotope": "139La", "quadrupole_coupling_size_MHz": 35.0, "highest_NQR_line_MHz": 6.71}, "Co": {"Vzz_1e21_V_per_m2": -1.96, "asymmetry": 0.0, "isotope": "59Co", "quadrupole_coupling_size_MHz": 19.9, "highest_NQR_line_MHz": 4.25}, "Rh1": {"Vzz_1e21_V_per_m2": -6.25, "asymmetry": 0.0}, "Rh2": {"Vzz_1e21_V_per_m2": -6.91, "asymmetry": 0.0}, "Ir": {"Vzz_1e21_V_per_m2": -13.3, "asymmetry": 0.0, "Vzz_axis": "along c (towards a neighbouring Rh)", "isotope": "191Ir", "quadrupole_coupling_size_MHz": 263, "highest_NQR_line_MHz": 131}}}, "ground_state": {"method": "r²SCAN", "program": "dft", "energy_above_hull_meV_per_atom": 80, "magnetic_order": "none"}, "notes_on_the_results": {"notes": ["By Löwdin's projections in the DFT code, Ir's d orbitals hold 8.12 electrons, and dxy + dx²−y² − (dxz + dyz)/2 − dz² is +0.03, with z along the axis of Vzz. These counts move charge from anions to cations, so they compare only between sites with like neighbours, and to about 0.03 electron. A positive imbalance makes Vzz more positive, but uneven p orbitals, which aren't counted, often outweigh it.", "The gradient at Ir is less sure than the known error says.", "At La1, La2, Co, Rh1 and Rh2, a coarser mesh of k-points may change the gradient by up to a quarter, or by 0.04 × 10²¹ V/m² where it is small.", "Where the asymmetry is near 1, Vzz's sign and axis say little."]}, "run_times": {"this_property": ["r²SCAN single point with electric field gradients (10 atoms, 12×12×12 k-mesh): 55 s on 16 vCPUs (AMD EPYC).", "r²SCAN single point with electric field gradients on a coarser k-mesh as a check (10 atoms, 9×9×9 k-mesh): 5.9 min on 4 vCPUs (Intel Xeon).", "r²SCAN single point (10 atoms, 7×7×7 k-mesh): 28 s on 16 vCPUs (AMD EPYC).", "Together these used 46 vCPU-minutes."]}}